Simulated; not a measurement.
{"formula": "AgMnF4", "space_group": "I4_1md", "property": "magnetocrystalline anisotropy and orbital moments", "method": {"name": "r²SCAN with spin–orbit coupling, in the projected form, by second variation, without the spins' canting", "program": "dft", "known_error": "Our tests hardly cover such a crystal, and so don't give its error. r²SCAN has no unique form for spins that can tilt. On 60 random magnets with small cells, in the DFT code but with older PAW data and coarser k-meshes, the spin–orbit part in its multicollinear form, which we trust less, differed from the projected form's by a median of 21%, and had the other sign for 6."}, "notes": ["None of the insulators with first-row d³ or high-spin d⁵ ions that we set against measurement had a measured anisotropy over 0.3 meV per magnetic atom. Where the calculated one was larger, PBE and r²SCAN have differed by as much as a factor of two or three.", "The anisotropy is for 0 K, and includes the dipolar energy. We haven't tested the orbital moments against measurements.", "An element's sites are numbered as they come in the structure.", "The remaining notes are on the crystal's structure and ground state.", "In our tests on five chlorides and bromides, the gap in r²SCAN with a U was up to 1.5 eV too narrow. We have tested no fluoride, whose gap may be several eV too narrow.", "r²SCAN+U can choose the wrong magnetic order, or give one to a crystal that really has none."], "caution": "Some of these results are doubtful; see the notes after them.", "values": {"anisotropy_constant_MJ_per_m3": -0.69, "anisotropy_energy_meV_per_magnetic_atom": -0.37, "easy_plane_at_right_angles_to": "c", "direction_is_clear_of_the_known_error": null, "field_that_turns_it_out_of_the_plane_T": 3.2, "spin_magnetisation_T": 0.54, "orbital_moments_μB": {"spins along c": {"Ag": 0.007, "Mn": -0.005}, "spins along a": {"Ag": 0.008, "Mn": -0.015}}}, "structure": {"cell": {"a": 7.031, "c": 6.934}, "sites": [["Ag", "4a", 0, 0, 0], ["Mn", "4a", 0, 0, 0.5019], ["F", "8b", 0, 0.317, 0.5524], ["F", "8b", 0, 0.3175, 0.9414]], "relaxed_in": "r²SCAN+U (U = 1.7 eV on Mn)", "starting_structure": "a calculated one from the Open Quantum Materials Database"}, "ground_state": {"method": "r²SCAN+U", "program": "dft", "energy_above_hull_meV_per_atom": 40, "magnetic_order": "ferromagnetic"}, "notes_on_the_results": {"notes": ["These values may be far off, even in sign, since it is an insulator whose Mn has 4 of one spin's d orbitals, and none of the other's, over 80% full.", "Spin–orbit coupling is added to the collinear state by second variation. In r²SCAN the spin moments within atomic spheres are Ag −0.03, Mn 3.28, F1 0.04 μB. This calculation leaves out the U, so its moments and gap differ from the ground state's. Without spin–orbit coupling, and on a rough k-mesh, the gap is about 1.1 eV.", "The spins come out lying in the plane at right angles to c. Along c they cost 0.372 meV per magnetic atom more, so K = −0.69 MJ/m³.", "In meV per magnetic atom, the energy along a less that along c is made of −0.365 from spin–orbit coupling in second variation and −0.006 from the dipolar fields between the atoms (without a sample's shape). Half the change in each element's spin–orbit energy is Ag −0.030, Mn −0.352, F +0.017. That splits what two elements cause together equally between them, and would add up to the first part if second order were exact.", "Orbital moments are means over a site's atoms, projected on orthogonalised (Löwdin) atomic orbitals, in second variation, and positive where parallel to the atom's spin.", "As a magnet it has no easy axis, and so no magnetic hardness.", "The dipolar part is summed over the spin density of the run without spin–orbit coupling. It leaves out each atom's field on itself, taking an atom to be all the points that lie nearest to it. With touching spheres as the atoms, it would be −0.025 meV per magnetic atom, in place of −0.006.", "In its projected form, r²SCAN sees the spin density only along the direction that is being tested, so a tilt of the spins away from that direction has no exchange field. Symmetry lets the spins cant when they lie along some of these directions. The projected form leaves out the energy of that canting, which can exceed the whole anisotropy, and reverse its sign. Second variation in the multicollinear form, which includes canting but can also give an ion a false anisotropy, above all one of spin ½, would make the whole energy along a less that along c −0.351 meV per magnetic atom, in place of −0.372.", "The finest k-mesh has 512 points, with a smearing of 0.05 eV. The directions are compared by their free energies at that smearing. The PAW data and the cutoff, of 627 eV, are the defaults of the DFT code.", "The remaining notes are on the crystal's structure and ground state.", "The crystal lies 40 meV per atom above another structure of this formula, one from our own calculations in space group P2_1/c."]}, "run_times": {"this_property": ["r²SCAN single point (12 atoms, 4×4×4 k-mesh, spin-polarised): 29 s on 4 vCPUs (Intel Xeon).", "NumPy and SciPy, dipolar sum over the spin density: 11 s on 4 vCPUs (Intel Xeon).", "r²SCAN single point with force-theorem magnetic anisotropy, continued from the converged state, 2 runs (12 atoms, 4×4×4 k-mesh, 8×8×8 k-mesh for the non-self-consistent bands, spin-polarised): 3.8 to 4.4 min each on 4 vCPUs (Intel Xeon).", "Together these used 36 vCPU-minutes."]}}